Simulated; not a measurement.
{"formula": "Si2SeS3", "space_group": "Cm", "property": "point defect", "of": {"defect": "interstitial Si"}, "method": {"name": "r²SCAN+rVV10 supercell at one k-point, searched from several starting structures in PBEsol, corrected for its size, and set against HSE06's band edges", "program": "VASP 6.6.1, with our DFT code for the band edges and the permittivity, and pydefect 0.10.1 for the correction", "known_error": "This sort of defect wasn't checked systematically, but donors' levels deeper than 0.1 eV were 0.4 eV from measured ones on average, and anion vacancies' 0.6 eV; formation energies were 0.5 eV off for Schottky and Frenkel pairs, nearly all in halides, and a like calculation of neutral oxygen vacancies was 0.8 eV off."}, "notes": ["Charges from +4 to −2 were calculated, in a supercell of 48 atoms whose images lie 11.2 Å apart. There, at one mean-value k-point, away from Γ, VASP relaxed 25 defect structures with PBEsol, and then, with r²SCAN+rVV10, the best at each charge that the defect held. A relaxation stops, often at its first step in the second functional, once it is predicted to gain under 4 meV more in the first or 8 meV in the second, and that gain is counted. One that runs out of steps may have up to 50 meV left. The size correction (after Kumagai and Oba) uses a static permittivity of 3.7 to 8.0 by axis.", "Only its likeliest places were calculated, so a lower one may have been missed. Only the nearest neighbours are listed, so longer bonds may be left out.", "The remaining notes are on the crystal's structure and ground state.", "The gap in r²SCAN+rVV10 is typically 20 to 30% too narrow, by our tests."], "caution": "Some of these results are doubtful; see the notes after them.", "values": {"stable_charges": null, "transition_levels": null, "formation_energy_with_fermi_level_at_valence_band_top_eV": null, "formation_energy_with_fermi_level_in_mid_gap_eV": null}, "structure": {"cell": {"a": 11.173, "b": 5.597, "c": 5.618, "beta": 119.97}, "sites": [["Si", "4b", 0, 0.2472, 0], ["Se", "2a", 0.3722, 0, 0.6461], ["S", "2a", 0.1181, 0, 0.9115], ["S", "2a", 0.6164, 0, 0.3186], ["S", "2a", 0.8865, 0, 0.1012]], "relaxed_in": "r²SCAN+rVV10", "starting_structure": "a calculated one from the Open Quantum Materials Database"}, "ground_state": {"method": "r²SCAN+rVV10", "program": "our DFT code", "energy_above_hull_meV_per_atom": 13, "magnetic_order": "none"}, "notes_on_the_results": {"notes": ["The band edges are HSE06's, by our DFT code, 3.5 eV apart. Aligned by the mean electrostatic potential, HSE06's valence-band top lies 0.41 eV below r²SCAN+rVV10's, and its conduction-band bottom 0.29 eV above r²SCAN+rVV10's, whose gap is 2.79 eV with the supercell's settings. Unless it is said below, a deep level stays put while those edges move, so its depth changes by that edge's shift.", "The defect's levels aren't settled, since at a charge of +4, +3, +1, −1 and −2 the whole cell rearranged. Started from the same rearrangement, the perfect supercell gains nothing that matters in PBEsol, so the rearrangement is the defect's own, and reaches too far for this cell.", "The study goes on without counting those runs of the defect, so none of the numbers below is settled. That leaves no calculated state at a charge of −1 and −2, though one there may be stable. It may lie far lower, so any formation energy below may be far too high, and any charge beyond those that were calculated is a guess. As the Fermi level rises through the gap, the defect's charge goes from +2 to 0. (+2/0) lies 1.04 eV above the valence-band top and 2.45 eV below the conduction-band bottom. It takes more than one electron at once, but there the charge +1 lies 0.09 eV higher with its electron self-trapped (and its self-interaction taken out), so near that a negative U isn't shown.", "At a charge of +2, it has 3 S at 2.47 to 2.64 Å and 2 Se at 2.85 to 2.88 Å. At a charge of 0, it has 1 S at 2.13 Å and 1 Si at 2.30 Å, and one S atom has moved 1.0 Å away from it.", "Formation energy, not settled: 2.62 eV with the Fermi level in mid-gap (0.55 eV at the valence-band top and 2.62 eV at the conduction-band bottom), under the conditions of growth that favour the defect most, with a chemical potential, counted from the element at 0 K, of 0.00 eV for Si, in equilibrium with elemental Si. Under the conditions that favour it least, it costs 1.51 eV more. These energies put the crystal 13 meV per atom above its competing phases of other formulas, which is within the functional's error, so it is taken as level with them, which narrows the chemical potentials' range or fixes them.", "At a charge of +1 the defect can capture a hole from the valence-band top, which frees 1.13 eV. Its luminescence isn't settled, since its levels aren't, so these numbers are only for information. The atoms then move, by 10.4 amu^½ Å in mass-weighted distance, and give 1.07 eV to phonons, so the emission peaks at 0.06 eV. Of that relaxation, 0.09 eV is the correction for the cell's size, mostly for the ions' polarisation beyond it. The motion and its forces are only those within the cell. By the forces that set off that motion, the phonons' mean energy is 22 meV, and so the Huang–Rhys factor is 49. That makes the band 0.36 eV wide at half its height in the cold, and 0.57 eV at 300 K. The two states' parabolas cross 0.00 eV up, which is the classical barrier to capture without light. Any error in HSE06's gap passes into these energies. This capture is at the level (+2/+1), 1.13 eV above the valence-band top and 2.36 eV below the conduction-band bottom. That isn't among the levels above, since the state at a charge of +1 misses being stable by 0.09 eV where it comes nearest. In that state the electron traps itself. 54% of its orbital is on one Si, with 8% on one S nearby. The Si's 3 bonds to S, of 2.47 to 2.64 Å, change by between −0.19 and +1.05 Å, and its 2 bonds to Se, of 2.85 to 2.88 Å, change by between −0.30 and +0.45 Å. The Si moves 0.65 Å relative to those neighbours.", "At a charge of +4, +3, +2, +1, 0, −1 and −2 at least one starting structure didn't settle, or rearranged the whole cell, and is left out.", "These further numbers aren't settled. States at a charge of +4, +3, +1, −1 and −2 aren't counted, since the whole cell rearranged. If they are counted, then by r²SCAN+rVV10's own states, at +4, +3, +2, +1, 0, −1 and −2, without the trapped one, (+2/+1) lies 0.93 eV above the valence-band top, (+1/0) lies 1.15 eV above the valence-band top, (0/−2) lies 0.60 eV below the conduction-band bottom, the uncounted state at a charge of +4 misses being stable by 2.44 eV, the uncounted state at a charge of +3 misses being stable by 0.97 eV and the uncounted state at a charge of −1 misses being stable by 0.14 eV."]}, "run_times": {"this_property": ["Our DFT code, r²SCAN single point, 2 runs (6 atoms): 8 s (4×4×4 k-mesh) and 14 s (245 k-points) on 4 vCPUs (AMD EPYC).", "Our DFT code, r²SCAN single point with band energies, 4 runs (6 atoms): from 8 s (4×4×4 k-mesh, bands at 10 k-points) to 18 s (4×4×4 k-mesh, bands at 132 k-points) on 4 vCPUs (AMD EPYC), summing to 46 s.", "Our DFT code, HSE06 single point with band energies (6 atoms, 4×4×4 k-mesh, bands at 2 k-points): 34 s on 16 vCPUs (AMD EPYC).", "Our DFT code, r²SCAN DFPT Γ-point phonons, permittivity and Born charges with their ground state (6 atoms, 4×4×4 k-mesh, further k-points of its own for the field's response): 16 s on 16 vCPUs (AMD EPYC).", "pydefect, finite-size charge corrections, 33 runs: 2 to 4 s each on 4 vCPUs, summing to 81 s.", "Its runs, timed or not, include those on the perfect crystal, and any on an element, but not those behind its hull of competing phases."]}}